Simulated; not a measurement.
{"formula": "Bi2TeS2", "space_group": "R3m", "property": "second-order optical susceptibility", "method": {"name": "r²SCAN perturbation theory to third order, for the electrons at low frequency with the ions held, on the structure from r²SCAN+rVV10", "program": "The DFT code, with our own scripts for the figures over directions", "known_error": "In our tests on CdTe, ZnGeP₂, GaAs and ZnO, whose gaps in r²SCAN are under 1.5 eV, the largest entries were 1.2, 1.2, 1.35 and 3.2 times those measured with infrared light (ZnO's by Zu et al., arXiv:2304.14532), and a smaller entry was far rougher."}, "notes": ["The response has local fields but no excitons, and keeps r²SCAN's own gap, which is about 1.0 eV on its k-mesh, though a mesh can miss the band edges.", "d is half of χ⁽²⁾, in Voigt's notation with x along a and z along c. Symmetry, and Kleinman's at low frequency, gives the entries that aren't listed, and all change sign in the inverted crystal.", "A powder's d is Kurtz and Perry's root mean square over orientations, which ignores phase matching. The largest d is a size, without its sign.", "If spin–orbit coupling, which this response leaves out, makes the real gap narrower than r²SCAN's is without it, the electrons' response is probably larger, and if it closes or inverts the gap these values don't hold.", "Where a cation has a lone pair, as Pb, Bi and Sn can, r²SCAN can greatly overstate the polar distortion, as it did in PbTiO₃ and Sn₂P₂S₆.", "The tests that give the known error had no compound of Bi.", "The remaining notes are on the crystal's structure and ground state.", "The ground state's two gaps alone don't show whether spin–orbit coupling has inverted the bands.", "Without spin–orbit coupling, the gap in r²SCAN+rVV10 of a compound of Pb, Bi or Po can be far wider than the real one, as it is in PbTe and Bi₂Te₃.", "With spin–orbit coupling a gap in r²SCAN+rVV10 is usually too narrow, unless the bands are inverted, so it needn't be nearer the real one than the gap without."], "structure": {"cell": {"a": 4.135, "c": 29.173}, "sites": [["Bi", "3a", 0, 0, 0], ["Bi", "3a", 0, 0, 0.2097], ["Te", "3a", 0, 0, 0.3957], ["S", "3a", 0, 0, 0.6035], ["S", "3a", 0, 0, 0.829]], "relaxed_in": "r²SCAN+rVV10", "starting_structure": "a calculated one, made by putting other elements into a structure from the Materials Project or the Crystallography Open Database and relaxing it with the learned potential PET-OMat"}, "values": {"powder_d_pm_per_V": 258, "largest_d_with_pump_and_harmonic_polarised_alike_pm_per_V": 383, "light_polarised_for_that_d": "at θ = 69° from z and φ = −30° from x", "d_pm_per_V": {"d22": 299, "d31": 145, "d33": 71.0}, "refractive_indices_for_light_polarised": {"across c": 4.16, "along c": 3.221}, "miller_ratio_pm_per_V": 0.094}, "ground_state": {"method": "r²SCAN+rVV10", "program": "dft", "energy_above_hull_meV_per_atom": 21, "magnetic_order": "none"}, "notes_on_the_results": {"notes": ["Miller's ratio is the powder's d over the cube of the mean linear susceptibility. The run bounds its own numerical error at 0.30 pm/V in an entry of d."]}, "run_times": {"this_property": ["r²SCAN DFPT Raman tensors and χ⁽²⁾ with their ground state (5 atoms, 6×6×6 k-mesh, 15×15×15 k-mesh for the density and further k-points of its own for the field's response): 11 min on 16 vCPUs (Intel Xeon)."]}}